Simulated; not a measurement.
{"formula": "YPdAg2", "space_group": "Cmcm", "property": "plasma frequency and Fermi velocity", "method": {"name": "r²SCAN", "program": "The DFT code and BoltzTraP2 26.3.1", "known_error": "In our tests on 28 metals, its plasma frequencies missed the measured ones by 13% in the median and were mostly too high, most of all in the magnets Fe and FeSn, at 1.7 and 2.6 times the measured."}, "notes": ["BoltzTraP2 interpolated the bands from 1576 irreducible k-points. The sums over the Fermi surface are at 300 K, without spin–orbit coupling. The plasma frequency is Drude's, unscreened. All electrons are taken to have one mean free path λ, which isn't calculated. Correlations that make electrons heavier are left out."], "caution": "The crystal's structure or ground state is in some doubt; see the notes after the results.", "values": {"plasma_frequency_eV": 4.26, "rms_fermi_velocity_1e5_m_per_s": 6.12, "resistivity_times_mean_free_path_1e-16_ohm_m2": 17.4, "lowest_plasma_frequency_eV": 3.01, "highest_plasma_frequency_eV": 5.36, "resistivity_times_mean_free_path_along_best_axis_1e-16_ohm_m2": 11.7, "resistivity_times_mean_free_path_along_worst_axis_1e-16_ohm_m2": 32.4}, "structure": {"cell": {"a": 4.235, "b": 9.739, "c": 7.76}, "sites": [["Y", "4c", 0, 0.0688, 0.25], ["Pd", "4c", 0, 0.7755, 0.25], ["Ag", "8f", 0, 0.3649, 0.0552]], "relaxed_in": "r²SCAN", "starting_structure": "a calculated one from the Alexandria database"}, "ground_state": {"method": "r²SCAN", "program": "dft", "energy_above_hull_meV_per_atom": 60, "magnetic_order": "none"}, "notes_on_the_results": {"notes": ["The plasma frequency is 5.36 eV along c, 4.10 along a and 3.01 along b, with a root mean square of 4.26. On their own k-mesh, these sums have 0.37 states per eV and atom at the Fermi level.", "The resistivity times λ is 11.7 × 10⁻¹⁶ Ω m² along c, 17.7 along a and 32.4 along b, with a harmonic mean of 17.4.", "The remaining notes are on the crystal's structure and ground state.", "Another structure of this formula, one from Alexandria in space group I4/mmm, lies 46 meV per atom below the crystal."]}, "run_times": {"this_property": ["r²SCAN single point with band energies (8 atoms, 288 k-points, bands at 90 k-points): 22 s on 4 vCPUs (Intel Xeon).", "r²SCAN single point with band energies, 7 runs (8 atoms, 288 k-points): from 7 s (bands at 228 k-points) to 21 s (bands at 320 k-points) on 16 vCPUs, summing to 98 s.", "BoltzTraP2, band interpolation and Boltzmann transport, 4 runs (8 atoms, 6 bands): from 4 s (228 irreducible k-points) to 14 s (1,576 irreducible k-points) on 4 vCPUs (AMD EPYC), summing to 28 s.", "Together these used 29 vCPU-minutes."]}}